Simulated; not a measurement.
{"material": "amorphous SiO₂/largely crystalline HfO₂ with an oxide layer of Tl, at 10.9×10¹⁴ cations/cm²", "family": "thinner and thicker dipole layers between amorphous silica and largely crystalline hafnia", "design": {"dopant": "Tl", "codopant": null, "share": 50, "cations": 12}, "added_cations_1e14_per_cm2": {"Tl": 10.88}, "method": "Learned potentials made this structure. NEP89 quenched the two films, and PET-MAD relaxed them, and then, with every mass set to 25 u, melted the middle of the stack at 5000 K, held it at 3200 K for 4.5 ps, cooled it to 1400 K in 9 ps and then to 100 K, and relaxed it. r²SCAN at 500 eV (PAW, Γ point, dipole correction) then relaxed it for up to 12 steps, towards 0.12 eV/Å. Atoms tagged 0 stayed where the potentials put them, and those tagged 2 moved as one body. The undoped stacks' and crystalline oxides' values were calculated beforehand in the DFT code, with the same PAW files. A threshold shift is the vacuum step of a blank, which is the same stack with a layer of HfO₂, less this stack's. The blank's layer has as many cations as this one. What HSE06 adds to the blank is taken from a blank with eight. No cell was tested for whether bonds still join the silica to the hafnia.", "check_against_measurements": "At this dose the method failed its check. With La, Al and Y, mean shifts from the blank were 0.37 V off, where predicting no shift gives 0.29, though the three came out in the measured order. From the stack with no layer, which wasn't the check's zero, they were 0.20 V off. The measured values were interpolated or scaled from other doses, and the other elements and quantities are unchecked at this one. No measured shift was compared for Tl.", "limits": "There is no silicon channel, gate metal or fixed charge, and the layer was put at the interface by hand. The potentials have no explicit long-range electrostatics. PET-MAD's energies favour large dipoles more than r²SCAN's do, so it probably exaggerates differences between layers. The slab's free faces can set its gap. The melt's height is fixed by an assumed volume for each oxide, which the added thickness mostly repeats.", "note": "This is one small glass. Its step scatters from glass to glass by 0.6 to 1.2 V, depending on the layer, so only the mean of many is a prediction. A state's shares are as the DFT code divides it among the atoms, and another division would give other shares.", "zero_of_the_shifts": "The blank only adds HfO₂ to HfO₂, which should shift nothing, yet its vacuum step lies 0.41 ± 0.05 V from that of the stack with no layer, for an unknown cause. So the zero of these shifts is unsure by about that much, and those from the blank were mostly more negative than the measured ones.", "threshold_shift_of_all_cells_V": {"mean": -1.462, "standard_error": 0.076, "cells": 119, "mean_from_the_stack_with_no_layer": -1.042}, "r2SCAN": {"vacuum_step_hafnia_less_silica_eV": 0.291, "slab_gap_eV": 2.271, "highest_filled_state_shares": {"O": 0.58, "Si": 0.0, "Hf": 0.04, "Tl": 0.38}, "lowest_empty_state_shares": {"O": 0.24, "Si": 0.0, "Hf": 0.03, "Tl": 0.73}, "threshold_shift_V": -1.375, "largest_force_left_eV_per_angstrom": 1.019, "dopants": {"Tl": {"effective_coordination_number": 3.77, "oxygen_bond_angstrom": 2.609, "share_of_its_oxygens_on_Si": 0.45, "share_of_its_oxygens_on_Hf": 0.55}}, "Si_O_Si_bridges": 46, "oxygens_on_one_Si": 4, "O_O_bonds": 0}, "structure_from_the_learned_potentials": {"cell_angstrom": [10.5, 10.5, 30.0], "elements": "O O O Si O O Si O O Si Si Si O O Si Si O Si O Si O Si Si Si O O Si O Si O O O Si Si O O Si O O Si O O Si O O O O O O O O O O Si O Si Si O O Si O O O O O O O O Si O O O O O O O Hf Hf Hf Hf Hf Hf O Hf O Hf O O O O Hf O Hf O O O Hf O O Hf O O O O O O Hf Hf O O O O Hf Hf O O O O O O O O O O Hf O O O O O Hf Hf Hf Hf O Hf O Hf O O O O O Hf O Tl Tl Tl Tl Tl Tl O Tl Tl Tl O Tl O O Tl Tl O", "tags": "100100001000001110111101111100100010100001000010111100110001100001110101211222212111111212221122221122111111212121212111212221212211222212121221111111111111111111", "positions_angstrom": [[2.816, 0.444, 14.662], [1.394, 6.51, 7.26], [8.62, 4.161, 5.003], [1.004, 9.683, 11.286], [8.257, 10.079, 8.543], [5.277, 7.773, 5.475], [3.845, 8.242, 6.043], [9.301, 0.424, 6.441], [4.981, 8.298, 10.033], [4.896, 7.31, 8.754], [1.675, 0.043, 8.629], [8.517, 4.153, 8.131], [9.757, 8.275, 7.174], [2.667, 0.768, 7.592], [8.49, 10.065, 10.161], [7.118, 2.381, 10.86], [5.795, 2.329, 11.825], [6.628, 7.547, 6.329], [4.33, 5.886, 9.361], [2.135, 1.154, 13.404], [4.1, 2.048, 9.782], [7.558, 7.892, 12.132], [4.367, 3.67, 6.046], [4.639, 8.178, 11.648], [10.031, 10.039, 10.659], [10.019, 5.603, 11.452], [8.476, 5.156, 11.046], [1.013, 8.049, 11.524], [2.022, 5.938, 5.878], [6.277, 7.185, 7.896], [7.805, 8.737, 10.739], [3.202, 4.806, 5.911], [3.911, 0.792, 6.581], [8.727, 9.536, 7.092], [6.538, 2.681, 9.364], [3.847, 7.892, 7.647], [0.627, 6.639, 10.784], [3.892, 2.138, 5.623], [4.679, 3.568, 7.635], [0.535, 7.675, 7.981], [0.061, 2.708, 6.172], [8.079, 3.59, 11.472], [7.195, 4.681, 5.674], [7.486, 8.92, 6.261], [1.434, 8.998, 8.225], [0.747, 5.16, 5.161], [8.582, 8.257, 13.276], [3.81, 9.864, 5.8], [10.498, 7.062, 9.368], [7.893, 0.958, 10.838], [6.016, 8.232, 12.519], [3.296, 1.653, 12.306], [7.202, 4.192, 7.211], [10.064, 4.243, 5.823], [7.531, 6.269, 11.704], [3.574, 5.575, 10.774], [5.148, 2.332, 8.564], [7.341, 6.294, 5.612], [0.371, 0.977, 8.428], [4.227, 2.499, 11.337], [2.008, 10.416, 10.21], [2.702, 7.331, 5.288], [9.688, 4.899, 7.274], [8.979, 2.593, 8.248], [5.714, 4.137, 5.196], [3.833, 4.083, 11.36], [1.231, 2.46, 13.64], [8.342, 5.035, 9.451], [9.943, 1.676, 7.296], [4.099, 6.619, 11.872], [5.21, 1.019, 7.577], [3.591, 9.199, 12.223], [9.953, 0.846, 24.997], [1.257, 6.792, 19.148], [9.185, 1.446, 17.948], [1.204, 3.239, 22.981], [2.956, 4.656, 23.462], [1.204, 1.993, 24.569], [8.209, 7.238, 24.572], [8.436, 3.198, 17.318], [6.456, 4.657, 23.462], [4.42, 3.426, 17.403], [3.846, 1.721, 18.282], [9.994, 5.553, 19.223], [2.862, 9.629, 21.33], [2.864, 5.449, 19.479], [3.148, 1.868, 20.981], [8.215, 8.487, 22.989], [8.432, 3.453, 15.369], [1.205, 5.766, 23.182], [9.956, 9.902, 23.475], [1.207, 8.488, 22.989], [1.147, 2.992, 20.883], [9.975, 4.392, 21.279], [9.959, 8.534, 24.951], [2.955, 8.536, 24.945], [8.205, 1.991, 24.567], [2.953, 3.289, 24.937], [6.484, 2.041, 20.363], [8.076, 3.229, 20.892], [9.954, 3.287, 24.942], [4.704, 0.518, 23.178], [10.047, 9.653, 21.319], [1.196, 1.563, 19.352], [9.136, 6.858, 17.974], [6.483, 7.352, 20.286], [4.832, 8.47, 20.833], [4.846, 3.097, 20.907], [4.707, 5.77, 23.174], [4.454, 9.609, 19.257], [6.452, 3.288, 24.933], [2.877, 4.391, 21.32], [2.953, 9.904, 23.471], [8.152, 8.403, 20.836], [2.96, 6.094, 24.99], [6.493, 9.63, 21.414], [8.207, 0.514, 23.183], [1.219, 4.259, 19.365], [6.402, 3.389, 17.31], [3.261, 7.142, 20.591], [2.954, 0.848, 24.993], [4.26, 3.131, 15.427], [1.203, 0.516, 23.184], [4.702, 3.244, 22.978], [6.454, 9.905, 23.47], [1.185, 9.562, 19.243], [6.456, 6.094, 24.989], [9.802, 7.141, 20.725], [8.211, 3.239, 22.981], [8.207, 5.767, 23.178], [9.979, 0.397, 19.55], [2.91, 0.414, 19.628], [4.703, 1.994, 24.563], [4.708, 7.24, 24.568], [9.956, 6.092, 24.994], [9.956, 4.654, 23.466], [9.677, 1.883, 20.85], [1.207, 7.239, 24.573], [4.646, 4.325, 19.374], [6.458, 8.536, 24.942], [8.264, 4.297, 19.2], [4.706, 8.492, 22.986], [6.452, 0.847, 24.991], [1.18, 8.199, 20.77], [6.446, 4.374, 21.441], [6.463, 6.096, 18.236], [8.975, 10.465, 14.044], [6.429, 4.4, 14.486], [1.202, 2.475, 16.866], [0.887, 7.982, 17.119], [8.111, 8.628, 16.901], [3.203, 5.057, 17.481], [2.634, 4.531, 14.426], [3.008, 8.52, 14.369], [0.544, 2.833, 11.297], [1.139, 0.002, 12.675], [5.153, 0.968, 14.822], [8.474, 9.525, 19.213], [1.954, 5.72, 10.624], [6.304, 0.501, 18.355], [9.857, 5.384, 15.168], [10.06, 4.395, 17.386]]}, "structure_after_r2SCAN": {"cell_angstrom": [10.5, 10.5, 30.0], "elements": "O O O Si O O Si O O Si Si Si O O Si Si O Si O Si O Si Si Si O O Si O Si O O O Si Si O O Si O O Si O O Si O O O O O O O O O O Si O Si Si O O Si O O O O O O O O Si O O O O O O O Hf Hf Hf Hf Hf Hf O Hf O Hf O O O O Hf O Hf O O O Hf O O Hf O O O O O O Hf Hf O O O O Hf Hf O O O O O O O O O O Hf O O O O O Hf Hf Hf Hf O Hf O Hf O O O O O Hf O Tl Tl Tl Tl Tl Tl O Tl Tl Tl O Tl O O Tl Tl O", "tags": "100100001000001110111101111100100010100001000010111100110001100001110101211222212111111212221122221122111111212121212111212221212211222212121221111111111111111111", "positions_angstrom": [[2.852, 0.49, 14.641], [1.394, 6.51, 7.26], [8.62, 4.161, 5.003], [0.994, 9.692, 11.287], [8.257, 10.079, 8.543], [5.277, 7.773, 5.475], [3.845, 8.242, 6.043], [9.301, 0.424, 6.441], [4.938, 8.301, 10.038], [4.896, 7.31, 8.754], [1.675, 0.043, 8.629], [8.517, 4.153, 8.131], [9.757, 8.275, 7.174], [2.667, 0.768, 7.592], [8.484, 10.048, 10.171], [7.1, 2.356, 10.857], [5.755, 2.296, 11.798], [6.628, 7.547, 6.329], [4.296, 5.896, 9.344], [2.14, 1.171, 13.393], [4.081, 2.031, 9.754], [7.54, 7.834, 12.12], [4.367, 3.67, 6.046], [4.611, 8.176, 11.666], [10.036, 10.064, 10.641], [9.974, 5.613, 11.422], [8.437, 5.144, 11.033], [0.986, 8.058, 11.516], [2.022, 5.938, 5.878], [6.277, 7.185, 7.896], [7.846, 8.699, 10.749], [3.202, 4.806, 5.911], [3.911, 0.792, 6.581], [8.727, 9.536, 7.092], [6.53, 2.687, 9.362], [3.847, 7.892, 7.647], [0.603, 6.646, 10.791], [3.892, 2.138, 5.623], [4.679, 3.568, 7.635], [0.535, 7.675, 7.981], [0.061, 2.708, 6.172], [8.061, 3.571, 11.446], [7.195, 4.681, 5.674], [7.486, 8.92, 6.261], [1.434, 8.998, 8.225], [0.747, 5.16, 5.161], [8.554, 8.054, 13.308], [3.81, 9.864, 5.8], [10.498, 7.057, 9.359], [7.85, 0.93, 10.821], [6.012, 8.245, 12.489], [3.217, 1.683, 12.234], [7.202, 4.192, 7.211], [10.064, 4.243, 5.823], [7.436, 6.234, 11.629], [3.554, 5.588, 10.768], [5.148, 2.332, 8.564], [7.341, 6.294, 5.612], [0.371, 0.977, 8.428], [4.194, 2.51, 11.3], [2.014, 10.403, 10.205], [2.702, 7.331, 5.288], [9.688, 4.899, 7.274], [8.979, 2.593, 8.248], [5.714, 4.137, 5.196], [3.842, 4.091, 11.302], [1.159, 2.437, 13.619], [8.324, 5.036, 9.436], [9.943, 1.676, 7.296], [4.093, 6.622, 11.862], [5.21, 1.019, 7.577], [3.59, 9.188, 12.304], [9.302, -0.645, 24.362], [0.505, 5.286, 18.576], [8.608, 0.1, 17.359], [0.553, 1.748, 22.347], [2.305, 3.166, 22.828], [0.552, 0.503, 23.934], [7.558, 5.748, 23.938], [7.81, 1.805, 16.773], [5.804, 3.167, 22.827], [3.874, 1.993, 16.758], [3.181, 0.272, 17.571], [9.234, 4.114, 18.915], [2.214, 8.166, 20.684], [2.153, 3.964, 18.866], [2.513, 0.375, 20.332], [7.564, 6.997, 22.355], [7.863, 1.854, 14.778], [0.554, 4.276, 22.547], [9.305, 8.412, 22.84], [0.556, 6.998, 22.354], [0.5, 1.474, 20.269], [9.303, 2.916, 20.66], [9.308, 7.044, 24.317], [2.304, 7.046, 24.31], [7.554, 0.501, 23.932], [2.302, 1.798, 24.303], [5.79, 0.492, 19.74], [7.37, 1.627, 20.296], [9.303, 1.797, 24.308], [4.053, -0.972, 22.544], [9.424, 8.201, 20.667], [0.564, 0.083, 18.74], [7.978, 5.608, 18.219], [5.763, 5.817, 19.686], [4.181, 7.005, 20.21], [4.174, 1.609, 20.28], [4.056, 4.28, 22.539], [3.817, 8.134, 18.612], [5.801, 1.797, 24.298], [2.228, 2.911, 20.669], [2.302, 8.414, 22.837], [7.532, 6.849, 20.091], [2.309, 4.603, 24.356], [5.884, 8.081, 20.764], [7.556, -0.976, 22.548], [0.514, 2.742, 18.741], [5.815, 1.545, 16.829], [2.59, 5.672, 19.923], [2.303, -0.642, 24.359], [4.251, 2.78, 14.838], [0.552, -0.974, 22.55], [4.051, 1.754, 22.344], [5.803, 8.415, 22.836], [0.54, 8.07, 18.578], [5.805, 4.604, 24.355], [9.278, 5.66, 20.432], [7.56, 1.748, 22.346], [7.556, 4.277, 22.544], [9.356, -1.082, 18.953], [2.282, -1.056, 18.948], [4.052, 0.503, 23.928], [4.057, 5.75, 23.934], [9.304, 4.602, 24.36], [9.305, 3.163, 22.832], [9.058, 0.401, 20.263], [0.556, 5.749, 23.939], [3.944, 2.804, 18.679], [5.806, 7.046, 24.308], [7.575, 2.75, 18.669], [4.055, 7.002, 22.352], [5.801, -0.643, 24.357], [0.565, 6.744, 20.196], [5.778, 2.847, 20.796], [5.881, 4.618, 17.728], [9.273, 10.063, 14.474], [6.114, 4.077, 14.404], [0.62, 1.508, 16.508], [-0.103, 6.517, 16.668], [7.29, 7.116, 16.159], [2.424, 3.547, 16.852], [2.516, 4.495, 14.577], [2.682, 8.585, 14.426], [0.604, 2.852, 11.213], [1.145, 0.011, 12.67], [5.534, 0.486, 14.108], [7.774, 8.205, 18.613], [1.929, 5.724, 10.642], [5.654, -1.017, 17.632], [9.467, 3.762, 14.465], [9.219, 3.364, 16.836]]}, "run_times": ["melt and quench of 2 cells with the learned potential PET-MAD, 64 runs (162 atoms): 2,665 to 5,609 s each on 4 vCPUs (AMD EPYC, Intel Xeon).", "r²SCAN relaxation, 119 runs (162 atoms): 107 to 829 s each on 16 vCPUs (AMD EPYC, Intel Xeon).", "HSE06 single point, 4 runs (162 atoms): 426 to 900 s each on 16 vCPUs (AMD EPYC, Intel Xeon)."]}